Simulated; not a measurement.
{"formula": "Cd2TeSe", "space_group": "I-42d", "property": "Pockels effect", "method": {"name": "r²SCAN perturbation theory for χ⁽²⁾, the Raman tensors and the Born charges, and r²SCAN+rVV10 finite displacements for the vibrations at Γ, in a clamped cell at 0 K and at low optical frequency", "program": "The DFT code, with our own scripts for combining those by Veithen, Gonze and Ghosez's formula", "known_error": "In our tests on three crystals whose gaps in r²SCAN are under 1.5 eV, CdSe's r was 0.9 times the measured one, GaAs's 1.4 times, and CuCl's had the wrong sign."}, "notes": ["r is in Voigt's notation, with x, y and z along a, b and c. Symmetry gives the entries that aren't listed, and all change sign in the inverted crystal.", "Each largest value is over all polarisations of the light and directions of the field. The field's sense, which isn't given, is the one that makes r positive, and its parts' signs follow that.", "A field E changes the refractive index n by −n³rE/2.", "The values leave out spin–orbit coupling.", "The remaining notes are on the crystal's structure and ground state.", "Without spin–orbit coupling, a narrow gap in r²SCAN+rVV10 of a compound of Sb, Te, Hg or Tl can be too wide as well as too narrow.", "With spin–orbit coupling a gap in r²SCAN+rVV10 is usually too narrow, so it needn't be nearer the real one than the gap without."], "values": {"largest_r_pm_per_V": 5.51, "largest_n3r_pm_per_V": 104, "largest_n3r_over_the_permittivity_along_the_field_pm_per_V": 10.0, "of_the_largest_r": {"light_polarised": "at θ = 55° from z and φ = 45° from x", "field": "at θ = 55° from z and φ = 45° from x", "electrons_part_pm_per_V": 4.7, "ions_part_pm_per_V": 0.81, "clamped_permittivity_along_the_field": 10.3, "vibrations_that_give_most": [{"frequency_cm-1": 137, "part_pm_per_V": 0.17, "kinetic_energy": "69% on Te, 20% on Cd and 11% on Se"}, {"frequency_cm-1": 167, "part_pm_per_V": 0.17, "kinetic_energy": "68% on Se and 25% on Cd"}, {"frequency_cm-1": 143, "part_pm_per_V": 0.14, "kinetic_energy": "50% on Te and 49% on Cd"}]}, "r_pm_per_V": {"r63": 4.78, "r41": 4.77}, "electrons_parts_pm_per_V": {"r63": 4.09, "r41": 4.06}, "ions_parts_pm_per_V": {"r63": 0.7, "r41": 0.71}, "refractive_indices_for_light_polarised": {"across c": 2.657, "along c": 2.665}}, "structure": {"cell": {"a": 6.308, "c": 12.609}, "sites": [["Cd", "8d", 0.2721, 0.25, 0.125], ["Te", "4a", 0, 0, 0], ["Se", "4b", 0, 0, 0.5]], "relaxed_in": "r²SCAN+rVV10", "starting_structure": "a calculated one from the Alexandria database"}, "ground_state": {"method": "r²SCAN+rVV10", "program": "dft", "energy_above_hull_meV_per_atom": 7, "magnetic_order": "none"}, "notes_on_the_results": {"notes": ["The electrons' response keeps r²SCAN's own gap, which is about 1.1 eV on its k-mesh, though a mesh can miss the band edges. The cell is clamped, as above its acoustic resonances, so the part that a piezoelectric strain adds is left out.", "The product n³r is largest for about the same light and field as r.", "The ratio of n³r to the clamped permittivity along the field is largest for about the same light and field as r."]}, "run_times": {"this_property": ["r²SCAN DFPT Raman tensors and χ⁽²⁾ with their ground state (8 atoms, 4×4×4 k-mesh, 9×9×9 k-mesh for the density and further k-points of its own for the field's response): 14 min on 16 vCPUs (Intel Xeon).", "r²SCAN+rVV10 finite-difference Γ-point phonons with their ground state (8 atoms, 5×5×5 k-mesh): 56 s on 16 vCPUs (AMD EPYC).", "r²SCAN DFPT permittivity and Born charges with their ground state (8 atoms, 5×5×5 k-mesh, 7×7×7 k-mesh for the density and further k-points of its own for the field's response): 1.8 min on 16 vCPUs (AMD EPYC).", "Together these used 4.4 vCPU-hours."]}}